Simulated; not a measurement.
{"formula": "HgCr2S4", "space_group": "Fd-3m", "property": "the optical frequencies, with the atoms that move in each", "method": {"name": "lattice dynamics at Γ, starting from the crystal as relaxed in B3LYP", "program": "our DFT code", "run_in": "B3LYP", "as_run": ["Our DFT code calculated the vibrations at Γ by perturbation theory in B3LYP, for the relaxed crystal, in its magnetic order. The force constants come from a coarser k-mesh than usual, on which soft polar vibrations come out too soft."], "in_general": "The harmonic frequencies at the zone centre of the primitive cell are calculated in the ground state's own method and magnetic order, for a metal or an insulator. They leave out the longitudinal shift, anharmonicity and the rest of the zone, so they can't show that a crystal is stable. Against 15 or more crystals' measurements, r²SCAN's and HSE06's highest frequency was typically 2 or 3% off, more if soft. Our DFT code gives the force constants, or VASP the forces on displaced atoms, from which our own scripts take them. The scripts impose the crystal's symmetry and the acoustic sum rule, and find the modes."}, "notes": ["Our DFT code calculated the vibrations at Γ by perturbation theory in B3LYP, for the relaxed crystal, in its magnetic order. The force constants come from a coarser k-mesh than usual, on which soft polar vibrations come out too soft."], "structure": {"origin_choice": 2, "cell": {"a": 10.45}, "sites": [["Hg", "8a", 0.125, 0.125, 0.125], ["Cr", "16d", 0.5, 0.5, 0.5], ["S", "32e", 0.2662, 0.2662, 0.2662]], "relaxed_in": "B3LYP", "starting_structure": "a calculated one from the Materials Project"}, "values": {"lowest_optical_vibration_at_Γ_in_cm⁻¹": 64, "highest_vibration_at_Γ_without_the_longitudinal_shift_in_cm⁻¹": 372}, "notes_on_the_results": {"notes": ["Optical vibrations at Γ in cm⁻¹, each with the element that has the largest share of its kinetic energy: 64 (×3, 97% Hg), 73 (×3, 48% Hg), 134 (×3, 56% Cr), 204 (×2, 86% Cr), 226 (×3, 100% S), 229 (×3, 61% Cr), 246 (×2, 100% S), 258 (×3, 99% S), 278 (×2, 86% S), 281 (×3, 56% S), 297 (89% Cr), 302 (×3, 51% S), 319 (×3, 99% S), 346 (×3, 60% S), 363 (89% S), 372 (100% S). In a polar crystal these are the transverse frequencies.", "Each element's frequency in cm⁻¹, if one of its atoms moved in every primitive cell, all in step, with the other atoms held, as a root mean square over sites and directions: Hg 77, Cr 241 and S 270. The root mean square of all the frequencies at Γ, with the three acoustic ones as zero, is 243 cm⁻¹."]}, "run_times": {"this_calculation": ["Our DFT code, B3LYP DFPT Γ-point phonons with their ground state (14 atoms, 16 k-points, spin-polarised): 3.7 min on 32 vCPUs (AMD EPYC)."]}}